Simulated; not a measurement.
{"formula": "Y3Ni2Ge3", "space_group": "Cmcm", "property": "surface energy and work function", "of": {"face": "(0 0 1)", "terminations": ["YGe, with Y at 2.00 Å beneath it as cut", "Y, with Ni at 0.12 Å beneath it as cut"]}, "method": {"name": "r²SCAN on a slab", "program": "dft", "known_error": "In our r²SCAN tests, work functions were 0.2 eV too low on average and up to 0.7 (37 faces of 16 crystals), and five elements' mean surface energies within 21% of measurement; compounds' are untested."}, "notes": ["The slab has no spin, so any moment that Ni would take up at the face is left out.", "The surface stress is rough: in our test on one face of a metal, it went from 0.8 to 1.9 N/m with the mesh and the thickness.", "The cut breaks 13.9 Y–Ge (2.98 to 3.00 Å), 13.9 Y–Y (3.49 to 3.69 Å), 9.3 Y–Ni (3.06 Å) and 4.6 Ni–Ge (2.52 Å) bonds per nm², for the two new faces together.", "The slab's two sides differ, so its energy and stress are their means, and any pair of numbers is in the order of the terminations.", "The slab is bare and stoichiometric. A learned potential (PET-OMat) chose its cut and starting positions, from which r²SCAN relaxed it, with its middle held. A reconstruction may have been missed, and no other thickness was tried."], "structure": {"cell": {"a": 4.186, "b": 10.305, "c": 14.079}, "sites": [["Y", "4c", 0, 0.132, 0.25], ["Y", "8f", 0, 0.4101, 0.1082], ["Ni", "8f", 0, 0.2997, 0.5995], ["Ge", "4c", 0, 0.8328, 0.25], ["Ge", "8f", 0, 0.1238, 0.0385]], "relaxed_in": "r²SCAN", "starting_structure": "a calculated one from the Materials Cloud three-dimensional crystals database, as copied in the data set Massive Atomic Diversity", "slab": {"atoms": 16, "thickness_A": 14.1, "surface_cell": {"a": 4.19, "b": 5.56, "gamma": 67.9}}}, "values": {"mean_surface_energy_J_per_m2": 1.23, "work_function_eV": [3.29, 2.8], "mean_tensile_surface_stress_averaged_over_directions_N_per_m": 1.2, "outer_atoms_move_out_from_slab_middle_A": [{"Y": 0.02, "Ge": -0.07}, {"Y": -0.08}]}, "ground_state": {"method": "r²SCAN", "program": "dft", "energy_above_hull_meV_per_atom": 0, "magnetic_order": "none"}, "run_times": {"this_property": ["The learned potential PET-OMat, first guess at the structure, which DFT may not use (16 atoms): 13 s on 4 vCPUs (AMD EPYC).", "The learned potential PET-OMat, screening and relaxations of candidate slabs, 3 runs (at most 112 atoms): from 50 s (1 face) to 4.4 min (14 faces) on 16 vCPUs, summing to 6.2 min.", "r²SCAN relaxation in a fixed cell (32 atoms, 27 k-points, cell with vacuum, 5 steps): 4 s on one H100 GPU.", "r²SCAN single point, 2 runs: 70 s (16 atoms, 676 k-points) and 93 s (32 atoms, 52 k-points, cell with vacuum) on 4 vCPUs.", "r²SCAN relaxation in a fixed cell, 2 runs (cell with vacuum): 36 s (16 atoms, 81 k-points, 7 steps) and 81 s (80 atoms, 12 k-points, 6 steps) on 16 vCPUs (AMD EPYC).", "r²SCAN single point, 4 runs: from 28 s (16 atoms, 845 k-points) to 86 s (16 atoms, 744 k-points) on 16 vCPUs (AMD EPYC), summing to 3.8 min.", "Together these used 3.4 vCPU-hours and 4 s of an H100.", "These runs were for 3 cuts of its faces together."]}}